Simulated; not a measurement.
{"formula": "MnNiAs", "space_group": "P-62m", "property": "phonon spectrum", "method": {"name": "harmonic phonons by finite displacements in r²SCAN", "program": "The DFT code for the forces and phonopy 4.13 for the interpolation, with our own scripts for the force constants and sums", "known_error": "In our tests on crystals that r²SCAN makes magnetic metals, the highest optical frequency at Γ, without any longitudinal shift, was typically 4% from the measured one and at worst 19% (12 crystals), but it gave a stable ferromagnet (hcp Co) a large imaginary mode in two programs."}, "notes": ["The force constants are from frozen waves at 9 distinct wavevectors, on a superlattice that is at least 12 Å across.", "The k-mesh stands for a supercell 43 Å across, and not the 48 or more that we aim at in a metal, to keep within our limits on one calculation's memory and time.", "Its magnetic state has less symmetry than its space group, as has any distortion that comes with it, which can split modes, and where it makes two kinds of one named point, the softer is listed.", "The electrons are smeared by 0.15 eV, which weakens any anomaly that comes from the Fermi surface.", "The sums over the modes are given whether or not the crystal survives to each temperature, and leave out anharmonicity, thermal expansion, the electrons' part and the spins' part.", "The k-points can move a metal's low modes far: in our tests a denser mesh raised one by half in one metal, and made a large imaginary one real in another.", "An instability that the Fermi surface causes between the calculated wavevectors could be missed, as could a weak one to a uniform strain.", "The Debye temperature is that of a Debye spectrum with the same mean frequency, and can lie far from the usual one, which rests on the sound waves.", "The dispersion's lines are in the reciprocal axes of the conventional cell, and run from Γ up to the wave that doubles the primitive cell. A point with * is interpolated, which is least sure for the lowest branches, and can make a real mode imaginary. The moments make some equivalent directions unlike. Each line is only one of those, and its indices don't say which.", "The remaining notes are on the crystal's structure and ground state.", "A real form can lie above another if it is made at high pressure or temperature. DFT can also misrank two forms, as r²SCAN puts rutile above anatase, and hcp Co above bcc.", "r²SCAN can give a metal moments that are too large, or that the real one lacks, and can choose the wrong order.", "r²SCAN's large moments on Mn made several metals' volumes over 5% too large in our tests."], "caution": "The crystal's structure or ground state is in some doubt; see the notes after the results.", "values": {"has_imaginary_modes": false, "highest_frequency_cm-1": 282, "optical_frequencies_at_gamma_cm-1": [87, 114, 115, 120, 125, 130, 132, 152, 156, 157, 158, 160, 160, 161, 191, 222, 223, 223, 228, 248, 250, 251, 254, 256], "frequencies_at_zone_boundary_cm-1": {"M": [54, 76, 78, 80, 100, 111, 120, 122, 127, 136, 147, 149, 154, 159, 164, 166, 173, 192, 197, 214, 220, 223, 246, 248, 248, 258, 264], "L": [74, 85, 94, 105, 106, 122, 123, 124, 127, 138, 142, 149, 152, 158, 174, 176, 184, 201, 204, 206, 217, 226, 238, 246, 247, 260, 278], "A": [80, 83, 89, 91, 99, 129, 130, 130, 130, 135, 143, 144, 156, 161, 166, 170, 173, 186, 188, 219, 219, 225, 237, 237, 267, 267, 273]}, "dispersion_cm-1": {"(ζ, 0, 0)": {"ζ = 0": [0, 0, 0, 87, 114, 115, 120, 125, 131, 132, 152, 156, 157, 158, 160, 160, 161, 191, 222, 223, 223, 228, 248, 250, 251, 254, 256], "ζ = 1/4*": [34, 43, 78, 85, 102, 107, 117, 122, 132, 133, 137, 152, 159, 160, 163, 167, 180, 187, 208, 219, 221, 224, 247, 249, 250, 256, 260], "ζ = 1/2": [54, 76, 78, 80, 100, 111, 120, 122, 127, 136, 147, 149, 154, 159, 164, 166, 173, 192, 197, 214, 220, 223, 246, 248, 248, 258, 264]}, "(ζ, ζ, 0)": {"ζ = 0": [0, 0, 0, 87, 114, 115, 120, 125, 131, 132, 152, 156, 157, 158, 160, 160, 161, 191, 222, 223, 223, 228, 248, 250, 251, 254, 256], "ζ = 1/3*": [58, 80, 88, 88, 91, 92, 122, 125, 135, 135, 146, 155, 158, 161, 162, 172, 173, 176, 201, 208, 220, 222, 246, 248, 255, 255, 262], "ζ = 1/2": [54, 76, 78, 80, 100, 111, 120, 122, 127, 136, 147, 149, 154, 159, 164, 166, 173, 192, 197, 214, 220, 223, 246, 248, 248, 258, 264]}, "(0, 0, ζ)": {"ζ = 0": [0, 0, 0, 87, 114, 115, 120, 125, 131, 132, 152, 156, 157, 158, 160, 160, 161, 191, 222, 223, 223, 228, 248, 250, 251, 254, 256], "ζ = 1/4": [49, 50, 100, 101, 106, 116, 123, 125, 128, 129, 132, 152, 152, 156, 161, 163, 165, 201, 208, 215, 221, 224, 243, 245, 261, 261, 263], "ζ = 1/2": [80, 83, 89, 91, 99, 129, 130, 130, 130, 135, 143, 144, 156, 161, 166, 170, 173, 186, 188, 219, 219, 225, 237, 237, 267, 267, 273]}}, "density_of_states": {"bin_width_cm-1": 20, "percent_of_modes": [0, 0, 1, 4, 9, 9, 14, 12, 12, 6, 8, 6, 13, 4, 0]}, "mean_frequency_cm-1": 166, "mean_frequency_by_element_cm-1": {"Mn": 155, "Ni": 161, "As": 182}, "debye_temperature_of_the_mean_frequency_K": 319, "widest_gap_cm-1": 0, "zero_point_energy_meV_per_atom": 30.9, "vibrational_free_energy_meV_per_atom": {"50 K": 31, "100 K": 27, "200 K": 9, "298 K": -20, "600 K": -153, "1000 K": -388}, "vibrational_entropy_J_per_K_mol_atoms": {"50 K": 2.8, "100 K": 10.5, "200 K": 23.9, "298 K": 33.0, "600 K": 49.9, "1000 K": 62.5}, "isochoric_heat_capacity_J_per_K_mol_atoms": {"50 K": 6.6, "100 K": 15.8, "200 K": 21.9, "298 K": 23.5, "600 K": 24.6, "1000 K": 24.8}, "isochoric_specific_heat_at_298_K_J_per_g_K": 0.374, "mean_on_site_force_constant_N_per_m": {"Mn": 84, "Ni": 102, "As": 167}, "rms_displacement_along_one_axis_at_298_K_Å": {"Mn": 0.09, "Ni": 0.092, "As": 0.079}, "rms_displacement_along_one_axis_at_0_K_Å": {"Mn": 0.047, "Ni": 0.046, "As": 0.039}, "rms_displacement_by_axis_at_298_K_Å": {"Mn": {"c": 0.089, "perpendicular to c": 0.091}, "Ni": {"c": 0.107, "perpendicular to c": 0.083}, "As": {"c": 0.078, "perpendicular to c": 0.079}}}, "structure": {"cell": {"a": 6.155, "c": 3.751}, "sites": [["Mn", "3f", 0.414, 0, 0], ["Ni", "3g", 0.7525, 0, 0.5], ["As", "1a", 0, 0, 0], ["As", "2d", "1/3", "2/3", 0.5]], "relaxed_in": "r²SCAN", "starting_structure": "a calculated one from the Materials Project"}, "ground_state": {"method": "r²SCAN", "program": "dft", "energy_above_hull_meV_per_atom": 18, "magnetic_order": "antiferromagnetic"}, "notes_on_the_results": {"notes": ["The zone's boundary is listed only where a wave doubles the cell. The softest mode there has 66% of its kinetic energy on Ni and 30% on As, and moves the atoms mostly along c.", "The spectrum has no gap wider than 6 cm⁻¹.", "The forces are those of its calculated antiferromagnetic order at 0 K.", "The remaining notes are on the crystal's structure and ground state.", "The crystal lies 18 meV per atom above another structure of this formula, one built by analogy with a form of MnNiSb, in space group F-43m.", "A non-collinear magnetic order, of which none was calculated, is likely to be lower.", "In its magnetic order, a distortion shifts atoms by up to 0.01 Å, which is averaged out in the structure that is given."]}, "run_times": {"this_property": ["r²SCAN single point, 111 runs (spin-polarised): from 2.2 min (18 atoms, 256 k-points) to 34 min (72 atoms, 64 k-points) on 16 vCPUs (Intel Xeon), summing to 16 h.", "phonopy, phonon spectrum and thermal properties from given force constants (9 atoms): 2 s on 4 vCPUs (AMD EPYC).", "phonopy, phonon density of states from given force constants (9 atoms): 2 s on 4 vCPUs (AMD EPYC).", "phonopy, phonon dispersion from given force constants (9 atoms): 2 s on 4 vCPUs (AMD EPYC).", "Together these used 251 vCPU-hours."]}}